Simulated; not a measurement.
{"formula": "HfS2", "space_group": "R-3m", "property": "point defect", "of": {"defect": "Al on Hf's site"}, "method": {"name": "HSE06 supercell at one k-point, with the atoms held where r²SCAN+rVV10 left them after a search in PBEsol, and corrected for its size", "program": "VASP 6.6.1, with our DFT code for the band gap and the permittivities, and pydefect 0.10.1 for the correction", "known_error": "Only two deep acceptors' levels were checked, which were 0.06 and 0.13 eV deeper than measured; it binds localised holes less deeply than our study in r²SCAN, by up to 2 eV in the widest gaps."}, "notes": ["Charges from +1 to −1 were calculated, in a supercell of 48 atoms whose images lie 10.3 Å apart. There, at one mean-value k-point, away from Γ, VASP relaxed seven defect structures with PBEsol, and then, with r²SCAN+rVV10, the best at each charge that the defect held. A relaxation stops, often at its first step in the second functional, once it is predicted to gain under 4 meV more in the first or 8 meV in the second, and that gain is counted. One that runs out of steps may have up to 50 meV left. The size correction (after Kumagai and Oba) uses a static permittivity of 5 to 36 by axis.", "VASP then ran HSE06 on three of the defect's structures and on the perfect cell, with the atoms held. Those are the states that were stable in r²SCAN or might become so, and the hybrid hasn't tested any other charge. The valence-band top is the perfect cell's highest level, moved by r²SCAN's step from its k-point to the true top, and the gap of 1.8 eV is HSE06's by our DFT code. These values leave out spin–orbit coupling, which hardly changes the ground state's gap.", "Only the nearest neighbours are listed, so longer bonds may be left out.", "The remaining notes are on the crystal's structure and ground state.", "The gap in r²SCAN+rVV10 is typically 20 to 30% too narrow, by our tests."], "caution": "The crystal's structure or ground state is in some doubt; see the notes after the results.", "structure": {"cell": {"a": 3.633, "c": 18.021}, "sites": [["Hf", "3a", 0, 0, 0], ["S", "6c", 0, 0, 0.2536]], "relaxed_in": "r²SCAN+rVV10", "starting_structure": "a calculated one from the Alexandria database"}, "values": {"host_band_gap_eV": 1.78, "stable_charges": [1, -1], "transition_levels": [{"charges": "+1/-1", "above_valence_band_eV": 0.3, "below_conduction_band_eV": 1.48}]}, "ground_state": {"method": "r²SCAN+rVV10", "program": "our DFT code", "energy_above_hull_meV_per_atom": 7, "magnetic_order": "none"}, "notes_on_the_results": {"notes": ["As the Fermi level rises through the gap, the defect's charge goes from +1 to −1. (+1/−1) lies 0.30 eV above the valence-band top and 1.48 eV below the conduction-band bottom. It takes more than one electron at once (negative U), and there the charge 0 lies 0.23 eV higher.", "Counting from the valence-band top, the study from r²SCAN+rVV10's energies, in the same gap, has (+1/0) unsettled at 0.11 eV; (0/−1) at 0.19 eV. That study's energy at a charge of 0 isn't plain r²SCAN's, whose self-interaction tends to spread a carrier. The trapped hole's energy is taken from its orbital, as calculated in the same structure without that carrier.", "At a charge of −1, it has 6 S at 2.44 to 2.47 Å, where Hf had 6 S at 2.54 Å. At a charge of +1, it has 6 S at 2.29 to 2.50 Å, where Hf had 6 S at 2.54 Å, and lies 0.5 Å off the site.", "The remaining notes are on the crystal's structure and ground state.", "The crystal lies 7 meV per atom above another structure of this formula, in space group P-3m1."]}, "run_times": {"this_property": ["Our DFT code, r²SCAN single point, 2 runs (3 atoms): 3 s (196 k-points) and 4 s (500 k-points) on 4 vCPUs (AMD EPYC).", "Our DFT code, r²SCAN single point with band energies, 3 runs (3 atoms): from 5 s (196 k-points, bands at 16 k-points) to 6 s (196 k-points, bands at 99 k-points) on 4 vCPUs (AMD EPYC), summing to 16 s.", "Our DFT code, HSE06 single point with band energies (3 atoms, 256 k-points, bands at 3 k-points): 31 s on 16 vCPUs (AMD EPYC).", "Our DFT code, r²SCAN DFPT Γ-point phonons, permittivity and Born charges with their ground state (3 atoms, 242 k-points, further k-points of its own for the field's response): 21 s on 4 vCPUs (AMD EPYC).", "pydefect, finite-size charge corrections, 15 runs: 2 to 3 s each on 4 vCPUs, summing to 35 s.", "Its runs, timed or not, include those on the perfect crystal, and the semilocal search for the defect's structures."]}}